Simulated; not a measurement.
{"formula": "RbK3Ag2Bi2", "space_group": "Pm", "property": "band gap", "method": {"name": "HSE06, without phonons or spin–orbit coupling, but for the values that name the coupling", "program": "dft", "known_error": "In our tests on 56 compounds of Tl, Pb or Bi, HSE06 without spin–orbit coupling missed the measured gap by 0.5 eV on average, and was usually too wide."}, "notes": ["The change that spin–orbit coupling makes to the gap is from HSE06 made self-consistent with it.", "In our tests on 16 gaps under 4 eV, HSE06 with the coupling was 0.2 eV narrower than measured on average, and it can be 1 eV narrower in an ionic crystal.", "Coordinates of k are in the reciprocal axes of the conventional cell."], "values": {"band_gap_eV": 1.35, "gap_type": "indirect", "valence_top_at": "zone-boundary point k = (0.5, 0, −0.5)", "conduction_bottom_at": "Γ", "least_direct_gap_eV": 1.57, "least_direct_gap_at": "Γ", "band_gap_with_spin_orbit_eV": 1.05, "least_direct_gap_with_spin_orbit_eV": 1.25}, "structure": {"cell": {"a": 6.645, "b": 6.338, "c": 6.973, "beta": 103.54}, "sites": [["Rb", "1a", 0, 0, 0], ["K", "1a", 0.3536, 0, 0.6623], ["K", "1b", 0.065, 0.5, 0.3446], ["K", "1b", 0.7132, 0.5, 0.6816], ["Ag", "2c", 0.5366, 0.2503, 0.1728], ["Bi", "1a", 0.7977, 0, 0.4505], ["Bi", "1b", 0.2713, 0.5, 0.8982]], "relaxed_in": "r²SCAN+rVV10", "starting_structure": "a calculated one from the Open Quantum Materials Database"}, "ground_state": {"method": "r²SCAN+rVV10", "program": "dft", "energy_above_hull_meV_per_atom": 1, "band_gap_eV": 1.18, "band_gap_with_spin_orbit_eV": 0.94, "magnetic_order": "none"}, "run_times": {"this_property": ["HSE06 single point (8 atoms, 64 k-points): 41 s on 16 vCPUs (Intel Xeon).", "HSE06 single point with band energies (8 atoms, 18 k-points, bands at 2 k-points): 10 s on 16 vCPUs (AMD EPYC).", "HSE06+SOC single point with band energies (8 atoms, 18 k-points, bands at 2 k-points): 77 s on 16 vCPUs (AMD EPYC).", "Together these used 34 vCPU-minutes."]}}